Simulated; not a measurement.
{"material": "amorphous SiO₂/largely crystalline HfO₂ with an oxide layer of 50% Sn and 50% W, at 10.9×10¹⁴ cations/cm²", "family": "thinner and thicker dipole layers between amorphous silica and largely crystalline hafnia", "design": {"dopant": "W", "codopant": "Sn", "share": 50, "cations": 12}, "added_cations_1e14_per_cm2": {"Sn": 5.44, "W": 5.44}, "method": "Learned potentials made this structure. NEP89 quenched the two films, and PET-MAD relaxed them, and then, with every mass set to 25 u, melted the middle of the stack at 5000 K, held it at 3200 K for 4.5 ps, cooled it to 1400 K in 9 ps and then to 100 K, and relaxed it. r²SCAN at 500 eV (PAW, Γ point, dipole correction) then relaxed it for up to 12 steps, towards 0.12 eV/Å. Atoms tagged 0 stayed where the potentials put them, and those tagged 2 moved as one body. The undoped stacks' and crystalline oxides' values were calculated beforehand in the DFT code, with the same PAW files. A threshold shift is the vacuum step of a blank, which is the same stack with a layer of HfO₂, less this stack's. The blank's layer has as many cations as this one. What HSE06 adds to the blank is taken from a blank with eight. No cell was tested for whether bonds still join the silica to the hafnia.", "check_against_measurements": "At this dose the method failed its check. With La, Al and Y, mean shifts from the blank were 0.37 V off, where predicting no shift gives 0.29, though the three came out in the measured order. From the stack with no layer, which wasn't the check's zero, they were 0.20 V off. The measured values were interpolated or scaled from other doses, and the other elements and quantities are unchecked at this one. No measured shift was compared for Sn. No measured shift was compared for W.", "limits": "There is no silicon channel, gate metal or fixed charge, and the layer was put at the interface by hand. The potentials have no explicit long-range electrostatics. PET-MAD's energies favour large dipoles more than r²SCAN's do, so it probably exaggerates differences between layers. The slab's free faces can set its gap. The melt's height is fixed by an assumed volume for each oxide, which the added thickness mostly repeats.", "note": "This is one small glass. Its step scatters from glass to glass by 0.6 to 1.2 V, depending on the layer, so only the mean of many is a prediction. A state's shares are as the DFT code divides it among the atoms, and another division would give other shares.", "zero_of_the_shifts": "The blank only adds HfO₂ to HfO₂, which should shift nothing, yet its vacuum step lies 0.41 ± 0.05 V from that of the stack with no layer, for an unknown cause. So the zero of these shifts is unsure by about that much, and those from the blank were mostly more negative than the measured ones.", "threshold_shift_of_all_cells_V": {"mean": -0.424, "standard_error": 0.084, "cells": 115, "mean_from_the_stack_with_no_layer": -0.031}, "r2SCAN": {"vacuum_step_hafnia_less_silica_eV": -0.285, "slab_gap_eV": 1.694, "highest_filled_state_shares": {"O": 0.95, "Si": 0.0, "Hf": 0.05, "W": 0.0, "Sn": 0.0}, "lowest_empty_state_shares": {"O": 0.52, "Si": 0.02, "Hf": 0.0, "W": 0.11, "Sn": 0.34}, "threshold_shift_V": -2.506, "largest_force_left_eV_per_angstrom": 0.105, "dopants": {"Sn": {"effective_coordination_number": 5.01, "oxygen_bond_angstrom": 2.025, "share_of_its_oxygens_on_Si": 0.29, "share_of_its_oxygens_on_Hf": 0.12}, "W": {"effective_coordination_number": 4.21, "oxygen_bond_angstrom": 1.809, "share_of_its_oxygens_on_Si": 0.11, "share_of_its_oxygens_on_Hf": 0.33}}, "Si_O_Si_bridges": 43, "oxygens_on_one_Si": 10, "O_O_bonds": 0}, "structure_from_the_learned_potentials": {"cell_angstrom": [10.5, 10.5, 32.0], "elements": "O O O O O O Si O O O O Si O Si O O O O O O Si Si O O O Si O O Si Si O O Si O O O Si Si O O O Si O Si O Si O O O O O Si Si Si O O Si Si O Si O Si O Si O O O Si O O O Si O Hf Hf O O Hf O Hf Hf O O Hf O O Hf O O O O O Hf Hf Hf O O O O O O Hf O Hf O O O Hf O Hf O Hf Hf Hf O O Hf O O O O O O Hf O O O O O O O O Hf O O O Hf Hf O O Hf Hf O O O W O O Sn O W O O O Sn O O Sn O Sn O O O O O O O W O W O W O Sn O Sn O O O W O O O O O O", "tags": "011100101001001010101011100101000010110010110100011001110010010011011101122211221122222221111111222122221222111221111121211112221121122121222111111111111111111111111111111111111111111111", "positions_angstrom": [[5.513, 0.102, 5.647], [9.451, 0.652, 9.851], [5.268, 8.5, 13.529], [6.305, 6.983, 10.287], [1.048, 9.253, 6.411], [4.401, 6.578, 8.536], [4.366, 3.626, 9.763], [0.268, 1.223, 5.606], [8.036, 10.024, 12.103], [9.171, 1.807, 7.592], [7.974, 6.078, 5.478], [6.076, 1.468, 11.2], [6.774, 4.021, 6.456], [9.333, 6.546, 8.22], [1.889, 4.013, 11.668], [2.059, 8.61, 8.725], [5.988, 6.508, 15.268], [5.366, 3.629, 8.538], [9.492, 6.421, 9.799], [2.837, 3.448, 9.098], [5.124, 7.667, 9.444], [8.251, 4.642, 6.257], [4.595, 4.946, 10.681], [8.734, 5.81, 14.478], [6.911, 3.575, 13.497], [6.03, 10.327, 8.661], [4.247, 4.987, 6.493], [6.285, 0.226, 10.185], [10.263, 1.562, 8.745], [2.383, 8.345, 10.286], [8.074, 7.434, 7.665], [4.642, 2.486, 6.239], [9.298, 1.867, 5.972], [9.106, 3.44, 5.535], [0.0, 0.38, 12.198], [2.879, 0.58, 6.146], [5.154, 6.924, 13.892], [10.281, 7.271, 10.913], [4.71, 0.629, 8.121], [7.489, 8.835, 5.551], [5.582, 0.918, 12.678], [4.408, 0.924, 6.531], [1.402, 7.135, 10.76], [1.606, 0.39, 11.99], [7.22, 0.104, 7.608], [7.782, 3.628, 12.149], [5.75, 8.758, 8.424], [9.016, 5.047, 7.646], [2.831, 7.26, 6.59], [2.096, 1.602, 11.054], [2.103, 9.574, 11.264], [1.318, 0.357, 6.527], [1.547, 7.996, 7.317], [1.751, 3.027, 10.332], [7.522, 2.207, 11.38], [5.814, 6.113, 12.687], [7.268, 7.373, 6.232], [4.265, 6.544, 6.914], [1.048, 9.468, 15.798], [5.257, 3.793, 6.925], [1.049, 0.831, 8.064], [5.971, 5.67, 11.171], [5.643, 7.14, 6.271], [7.098, 10.354, 5.996], [4.856, 2.395, 10.707], [3.981, 8.152, 10.478], [0.276, 7.023, 7.6], [9.369, 10.249, 11.207], [7.24, 4.705, 11.07], [0.333, 2.874, 9.56], [8.124, 0.929, 5.334], [9.754, 5.479, 13.312], [0.21, 2.053, 20.892], [0.394, 1.841, 26.235], [0.394, 7.096, 26.233], [5.647, 2.994, 26.657], [2.181, 7.279, 22.964], [2.548, 6.377, 19.214], [9.148, 8.246, 26.658], [9.145, 9.681, 25.129], [0.347, 0.774, 22.484], [9.085, 9.898, 22.959], [2.139, 8.244, 26.659], [7.394, 7.097, 26.238], [7.394, 0.592, 24.649], [3.893, 0.592, 24.647], [2.144, 4.43, 25.137], [5.645, 8.245, 26.666], [9.145, 5.803, 26.607], [1.359, 5.231, 18.225], [3.968, 6.137, 17.744], [2.17, 4.672, 23.001], [5.578, 8.659, 21.352], [2.178, 8.7, 21.508], [7.39, 0.779, 22.544], [7.298, 7.499, 20.973], [7.398, 3.318, 24.842], [3.894, 5.843, 24.651], [0.397, 5.834, 24.654], [3.79, 3.179, 13.502], [0.396, 3.309, 24.844], [3.894, 7.094, 26.238], [5.641, 0.554, 26.603], [2.143, 9.679, 25.128], [3.822, 10.005, 21.205], [0.394, 8.558, 24.835], [2.147, 5.801, 26.608], [5.646, 4.434, 25.132], [5.69, 9.898, 23.008], [3.893, 0.954, 22.571], [9.304, 7.187, 22.452], [5.644, 9.682, 25.134], [9.148, 4.432, 25.136], [7.447, 6.158, 22.503], [7.354, 9.966, 20.993], [9.215, 4.713, 23.013], [2.023, 3.245, 20.919], [5.727, 1.928, 22.795], [2.142, 2.991, 26.665], [3.798, 7.46, 20.9], [3.895, 3.317, 24.847], [7.877, 2.22, 16.899], [1.604, 8.25, 18.297], [3.771, 6.001, 22.45], [5.404, 4.585, 22.697], [9.143, 0.551, 26.602], [3.895, 8.565, 24.849], [0.394, 0.585, 24.65], [7.43, 4.638, 21.246], [3.107, 5.051, 20.649], [7.393, 5.844, 24.654], [6.828, 10.41, 17.634], [8.989, 8.737, 21.188], [9.145, 2.993, 26.662], [5.642, 5.803, 26.606], [1.126, 7.094, 20.693], [7.395, 1.848, 26.231], [0.539, 5.983, 22.464], [7.393, 8.566, 24.847], [2.143, 0.549, 26.6], [3.893, 1.844, 26.233], [9.188, 3.39, 21.358], [2.081, 9.99, 23.077], [10.297, 3.537, 16.623], [9.29, 4.094, 12.546], [5.836, 8.906, 17.69], [1.752, 1.568, 16.32], [4.057, 2.561, 21.206], [7.918, 6.912, 15.852], [9.095, 1.94, 22.807], [2.113, 3.949, 13.597], [5.569, 7.123, 22.737], [0.391, 9.718, 21.109], [7.061, 7.587, 17.527], [4.314, 5.28, 16.049], [2.233, 2.664, 19.004], [9.496, 8.252, 19.199], [8.174, 0.317, 16.216], [9.863, 8.801, 10.694], [1.692, 3.482, 17.352], [0.368, 4.548, 21.057], [5.135, 8.842, 19.294], [2.083, 1.916, 22.537], [0.815, 5.296, 13.781], [9.787, 7.404, 16.596], [1.097, 2.618, 13.92], [5.224, 3.515, 15.951], [1.013, 0.547, 15.079], [5.528, 3.843, 19.614], [5.85, 3.346, 21.22], [9.707, 10.264, 17.453], [10.439, 8.601, 17.75], [9.764, 6.756, 12.33], [6.705, 9.83, 13.547], [2.117, 0.346, 13.562], [5.54, 2.478, 14.31], [7.873, 5.148, 16.978], [9.733, 0.868, 14.974], [7.803, 8.991, 15.121], [8.726, 3.676, 17.462], [3.742, 6.196, 14.295], [6.63, 0.839, 14.929], [8.98, 3.622, 19.186], [2.514, 4.222, 15.625], [4.645, 8.952, 16.446], [7.33, 2.203, 20.933]]}, "structure_after_r2SCAN": {"cell_angstrom": [10.5, 10.5, 32.0], "elements": "O O O O O O Si O O O O Si O Si O O O O O O Si Si O O O Si O O Si Si O O Si O O O Si Si O O O Si O Si O Si O O O O O Si Si Si O O Si Si O Si O Si O Si O O O Si O O O Si O Hf Hf O O Hf O Hf Hf O O Hf O O Hf O O O O O Hf Hf Hf O O O O O O Hf O Hf O O O Hf O Hf O Hf Hf Hf O O Hf O O O O O O Hf O O O O O O O O Hf O O O Hf Hf O O Hf Hf O O O W O O Sn O W O O O Sn O O Sn O Sn O O O O O O O W O W O W O Sn O Sn O O O W O O O O O O", "tags": "011100101001001010101011100101000010110010110100011001110010010011011101122211221122222221111111222122221222111221111121211112221121122121222111111111111111111111111111111111111111111111", "positions_angstrom": [[5.513, 0.102, 5.647], [9.463, 0.657, 9.85], [5.338, 8.534, 13.424], [6.308, 6.987, 10.282], [1.048, 9.253, 6.411], [4.401, 6.578, 8.536], [4.363, 3.632, 9.761], [0.268, 1.223, 5.606], [8.061, 10.043, 12.092], [9.171, 1.807, 7.592], [7.974, 6.078, 5.478], [6.097, 1.492, 11.178], [6.774, 4.021, 6.456], [9.333, 6.546, 8.22], [1.899, 4.021, 11.637], [2.059, 8.61, 8.725], [6.041, 6.562, 15.216], [5.366, 3.629, 8.538], [9.49, 6.43, 9.797], [2.837, 3.448, 9.098], [5.127, 7.668, 9.444], [8.251, 4.642, 6.257], [4.597, 4.956, 10.67], [8.762, 5.818, 14.45], [6.977, 3.58, 13.474], [6.03, 10.327, 8.661], [4.247, 4.987, 6.493], [6.296, 0.238, 10.176], [10.263, 1.562, 8.745], [2.389, 8.341, 10.282], [8.074, 7.434, 7.665], [4.642, 2.486, 6.239], [9.298, 1.867, 5.972], [9.106, 3.44, 5.535], [0.026, 0.384, 12.197], [2.879, 0.58, 6.146], [5.188, 6.986, 13.865], [10.293, 7.282, 10.902], [4.71, 0.629, 8.121], [7.489, 8.835, 5.551], [5.617, 0.952, 12.655], [4.408, 0.924, 6.531], [1.412, 7.128, 10.752], [1.632, 0.392, 11.977], [7.22, 0.104, 7.608], [7.818, 3.646, 12.111], [5.75, 8.758, 8.424], [9.016, 5.047, 7.646], [2.831, 7.26, 6.59], [2.1, 1.599, 11.026], [2.103, 9.574, 11.243], [1.318, 0.357, 6.527], [1.547, 7.996, 7.317], [1.752, 3.029, 10.321], [7.544, 2.234, 11.329], [5.799, 6.102, 12.682], [7.268, 7.373, 6.232], [4.265, 6.544, 6.914], [1.097, 9.497, 15.771], [5.257, 3.793, 6.925], [1.049, 0.831, 8.064], [5.972, 5.675, 11.168], [5.643, 7.14, 6.271], [7.098, 10.354, 5.996], [4.865, 2.407, 10.7], [3.985, 8.154, 10.474], [0.276, 7.023, 7.6], [9.393, 10.256, 11.205], [7.248, 4.724, 11.05], [0.33, 2.877, 9.552], [8.124, 0.929, 5.334], [9.787, 5.49, 13.288], [0.057, 1.958, 20.802], [0.204, 1.697, 26.1], [0.204, 6.952, 26.098], [5.457, 2.85, 26.521], [2.012, 7.163, 22.813], [2.481, 6.343, 19.161], [8.958, 8.101, 26.523], [8.955, 9.537, 24.994], [0.171, 0.655, 22.371], [8.9, 9.771, 22.822], [1.949, 8.099, 26.524], [7.204, 6.953, 26.103], [7.204, 0.447, 24.513], [3.703, 0.447, 24.511], [1.954, 4.286, 25.001], [5.454, 8.101, 26.53], [8.954, 5.659, 26.472], [1.332, 5.267, 18.021], [3.985, 6.197, 17.703], [1.996, 4.537, 22.834], [5.415, 8.555, 21.224], [2.002, 8.615, 21.366], [7.215, 0.663, 22.42], [7.125, 7.379, 20.849], [7.208, 3.174, 24.707], [3.704, 5.699, 24.516], [0.207, 5.69, 24.518], [3.839, 3.221, 13.454], [0.206, 3.164, 24.709], [3.704, 6.95, 26.102], [5.451, 0.409, 26.468], [1.953, 9.534, 24.993], [3.639, 9.909, 21.068], [0.204, 8.414, 24.7], [1.957, 5.657, 26.473], [5.456, 4.29, 24.997], [5.504, 9.784, 22.863], [3.72, 0.838, 22.456], [9.13, 7.064, 22.316], [5.454, 9.538, 24.999], [8.958, 4.288, 25.0], [7.26, 6.021, 22.373], [7.187, 9.852, 20.856], [9.018, 4.598, 22.876], [1.843, 3.167, 20.896], [5.561, 1.821, 22.66], [1.952, 2.846, 26.529], [3.651, 7.377, 20.753], [3.704, 3.172, 24.712], [7.841, 2.297, 16.727], [1.563, 8.307, 18.316], [3.61, 5.902, 22.339], [5.24, 4.476, 22.547], [8.953, 0.407, 26.467], [3.705, 8.421, 24.714], [0.204, 0.44, 24.515], [7.248, 4.521, 21.091], [2.98, 4.954, 20.525], [7.203, 5.7, 24.519], [6.849, 10.485, 17.627], [8.806, 8.62, 21.083], [8.954, 2.849, 26.526], [5.452, 5.659, 26.471], [0.99, 6.965, 20.554], [7.204, 1.703, 26.096], [0.356, 5.878, 22.341], [7.203, 8.421, 24.712], [1.953, 0.404, 26.465], [3.703, 1.699, 26.097], [9.009, 3.276, 21.257], [1.899, 9.864, 22.937], [10.289, 3.541, 16.525], [9.326, 4.119, 12.495], [5.836, 8.982, 17.61], [1.822, 1.6, 16.253], [3.876, 2.458, 21.109], [7.958, 6.969, 15.804], [8.913, 1.821, 22.688], [2.139, 3.948, 13.579], [5.391, 7.018, 22.605], [0.21, 9.609, 20.977], [7.075, 7.68, 17.455], [4.318, 5.358, 16.015], [2.035, 2.627, 18.942], [9.385, 8.169, 19.085], [8.198, 0.363, 16.202], [9.885, 8.813, 10.675], [1.675, 3.49, 17.281], [0.181, 4.456, 20.935], [5.007, 8.837, 19.147], [1.906, 1.798, 22.463], [0.846, 5.3, 13.749], [9.831, 7.466, 16.488], [1.131, 2.603, 13.872], [5.272, 3.622, 15.9], [1.049, 0.563, 15.045], [5.376, 3.663, 19.454], [5.672, 3.217, 21.078], [9.719, 10.304, 17.447], [10.409, 8.62, 17.733], [9.793, 6.78, 12.325], [6.73, 9.887, 13.536], [2.165, 0.334, 13.532], [5.583, 2.535, 14.301], [7.898, 5.237, 16.955], [9.767, 0.892, 14.967], [7.852, 9.054, 15.068], [8.715, 3.714, 17.353], [3.763, 6.318, 14.299], [6.644, 0.884, 14.906], [8.918, 3.529, 19.067], [2.549, 4.23, 15.542], [4.742, 9.05, 16.279], [7.163, 2.085, 20.798]]}, "run_times": ["melt and quench of 2 cells with the learned potential PET-MAD, 64 runs (186 atoms): 2,515 to 9,291 s each on 4 vCPUs (AMD EPYC, Intel Xeon).", "r²SCAN relaxation, 127 runs (186 atoms): 167 to 864 s each on 16 vCPUs (AMD EPYC, Intel Xeon).", "HSE06 single point, 4 runs (186 atoms): 613 to 890 s each on 16 vCPUs (AMD EPYC)."]}